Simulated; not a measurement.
{"formula": "SrYAgSe3", "space_group": "Pnma", "property": "refractive index and optical absorption", "method": {"name": "r²SCAN+rVV10 by independent particles, moved to HSE06's gap, without excitons, local fields, phonons or spin–orbit coupling", "program": "dft", "known_error": "In our tests on 54 crystals with direct gaps over 1.2 eV, it missed the refractive index measured below the gap by 3% on average, while Abbe numbers were about a quarter too high, and absorption near the edge was often only half the measured."}, "notes": ["The onsets share the error of HSE06's gap. In our tests on 80 compounds of Cu or Ag, HSE06 missed the measured gap by 0.35 eV on average, and was usually too narrow.", "The remaining notes are on the crystal's structure and ground state.", "r²SCAN+rVV10 puts Cu's and Ag's filled d levels too high, so such a compound's gap is typically 0.6 to 1.1 eV too narrow, and can close."], "caution": "Some of these results are doubtful; see the notes after them.", "structure": {"cell": {"a": 10.635, "b": 4.162, "c": 13.716}, "sites": [["Ag", "4c", 0.2454, 0.25, 0.2223], ["Sr", "4c", 0.2574, 0.25, 0.5048], ["Y", "4c", 0.006, 0.25, 0.7482], ["Se", "4c", 0.0489, 0.25, 0.1097], ["Se", "4c", 0.2552, 0.25, 0.8393], ["Se", "4c", 0.4391, 0.25, 0.1074]], "relaxed_in": "r²SCAN+rVV10", "starting_structure": "a calculated one from the Open Quantum Materials Database"}, "values": {"refractive_index_at_long_wavelengths": 2.57, "electronic_permittivity": 6.62, "refractive_index_at_589_nm": 2.78, "refractive_index_at_589_nm_by_polarisation": {"along a": 2.77, "along b": 2.81, "along c": 2.76}, "birefringence_at_long_wavelengths": 0.03, "birefringence_at_589_nm": 0.047, "abbe_number": null, "onset_of_direct_absorption_at_1_per_μm_eV": 2.52, "onset_above_band_gap_eV": 0.33, "onset_of_direct_absorption_at_10_per_μm_eV": 3.42, "direct_absorption_at_589_nm_per_μm": 0, "efficiency_of_an_ideal_solar_cell_0.5_μm_thick_by_direct_absorption_percent": 9.7}, "ground_state": {"method": "r²SCAN+rVV10", "program": "dft", "energy_above_hull_meV_per_atom": 9, "magnetic_order": "none"}, "notes_on_the_results": {"notes": ["Every transition is moved up by 0.46 eV, which makes the least direct gap 2.19 eV, as in HSE06. That is also its band gap.", "The transition across r²SCAN+rVV10's least direct gap, at Γ, is forbidden or nearly so: its Kane energy 2|p|²/m is under 0.01 eV. The first transition at that point whose mean Kane energy is 1 eV or more lies 0.71 eV higher.", "Direct absorption that is under 1 per μm, but can still matter in a thick piece, begins at the least direct gap of 2.19 eV.", "Some polarisation reaches 1 per μm at 2.49 eV, and at 2.93 eV all of them do, a spread of 0.44 eV. By axis, it is first reached at 2.93 eV along a, 2.49 eV along b and 2.78 eV along c.", "Up to 9 eV, the mean ε₂, smoothed by 0.1 eV, has peaks of 11 at 4.2 eV and 9.9 at 5.2 eV.", "The mean index rises by 0.2200 from 656 to 486 nm, for an Abbe number of 8.1, which doesn't count, since the crystal absorbs at or near those wavelengths.", "Sunlight (AM1.5G) offers 10.9 mA/cm² above the band gap of 2.19 eV, of which a film 500 nm thick on a mirror, with no reflection at its front, absorbs 5.6. With only the radiative loss of a perfect absorber with that gap, a film's efficiency would be 9.7%.", "Spin–orbit coupling, which is left out, narrows the band gap by 0.09 eV, and may move the onsets by as much. The absorption at 589 nm could then be much stronger.", "The remaining notes are on the crystal's structure and ground state.", "The crystal lies 9 meV per atom above another structure of this formula, one from Alexandria in space group P2_1/m."]}, "run_times": {"this_property": ["HSE06 single point with band energies (24 atoms, 24 k-points, bands at 2 k-points): 59 s on 32 vCPUs (Intel Xeon).", "r²SCAN+rVV10 single point with independent-particle optics (24 atoms, 32 k-points, 326 bands, k·p interpolation between the k-points): 6.4 min on 4 vCPUs (Intel Xeon).", "r²SCAN+rVV10 single point with independent-particle optics (24 atoms, 32 k-points, 1 k-point for the optics, 82 empty bands): 1.7 min on 4 vCPUs (Intel Xeon).", "Together these used 64 vCPU-minutes."]}}